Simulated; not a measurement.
{"formula": "Na2SiSe4", "space_group": "C2/m", "property": "electric field gradients and quadrupole couplings", "method": {"name": "r²SCAN+rVV10", "program": "dft", "known_error": "In our tests on 74 crystals, 83 quadrupole couplings of various elements lay typically 10% from the measured ones, and within 25% four times in five, though small ones can be far off."}, "notes": ["The gradients are for atoms at rest. Vzz is the tensor's principal value of largest size. A coupling is the size of eQVzz/h, for the isotope's tabulated quadrupole moment Q (Stone, IAEA, INDC(NDS)-0833, 2021). A site's number counts its element's sites in the structure's order.", "The remaining notes are on the crystal's structure and ground state.", "The gap in r²SCAN+rVV10 is typically 20 to 30% too narrow, by our tests."], "caution": "Some of these results are doubtful; see the notes after them.", "values": {"sites": {"Na1": {"Vzz_1e21_V_per_m2": -0.59, "asymmetry": 0.85, "Vzz_axis": "towards a neighbouring Se", "isotope": "23Na", "quadrupole_coupling_size_MHz": 1.5, "highest_NQR_line_MHz": 0.833}, "Na2": {"Vzz_1e21_V_per_m2": -0.31, "asymmetry": 0.67, "Vzz_axis": "towards a neighbouring Se", "isotope": "23Na", "quadrupole_coupling_size_MHz": 0.773, "highest_NQR_line_MHz": 0.414}, "Si": {"Vzz_1e21_V_per_m2": -3.01, "asymmetry": 0.26}, "Se1": {"Vzz_1e21_V_per_m2": 25.1, "asymmetry": 0.24}, "Se2": {"Vzz_1e21_V_per_m2": 28.0, "asymmetry": 0.19}, "Se3": {"Vzz_1e21_V_per_m2": 48.9, "asymmetry": 0.77}}}, "structure": {"cell": {"a": 12.907, "b": 7.238, "c": 9.018, "beta": 119.25}, "sites": [["Na", "4i", 0.1149, 0, 0.3622], ["Na", "4i", 0.3599, 0, 0.2104], ["Si", "4i", 0.3293, 0, 0.7647], ["Se", "4i", 0.1424, 0, 0.7048], ["Se", "4i", 0.3834, 0, 0.5684], ["Se", "8j", 0.1064, 0.248, 0.0563]], "relaxed_in": "r²SCAN+rVV10", "starting_structure": "a guess, made by putting other elements into another crystal's structure, and relaxing or resizing it with learned potentials"}, "ground_state": {"method": "r²SCAN+rVV10", "program": "dft", "energy_above_hull_meV_per_atom": 68, "magnetic_order": "none"}, "notes_on_the_results": {"notes": ["Where the asymmetry is near 1, Vzz's sign and axis say little."]}, "run_times": {"this_property": ["r²SCAN+rVV10 single point with electric field gradients (14 atoms, 100 k-points): 7 s on 16 vCPUs (AMD EPYC)."]}}